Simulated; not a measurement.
{"formula": "La2P3N7", "space_group": "C2/c", "property": "Seebeck coefficient against doping and temperature", "of": {"carriers": "holes"}, "method": {"name": "Boltzmann equation at a constant relaxation time, on HSE06's bands with spin–orbit coupling, as our own script fitted them to its levels and r²SCAN's", "program": "The DFT code and BoltzTraP2 26.3.1", "known_error": "In our only tests with gaps over 1 eV in r²SCAN, on three oxides and TiCoSb, whose gaps reach 2.2 eV, it fell short of all 14 measured coefficients, typically by a third."}, "notes": ["BoltzTraP2 interpolated the bands from 314 k-points that symmetry leaves distinct, and misses further points near the edges by about 2 meV.", "Each mass is that of one parabolic band with as many holes and the same conductivity or Seebeck coefficient.", "The values without an axis are for grains of all orientations side by side. In so low a symmetry the axes are the conductivity's principal ones, which are found anew at each doping and temperature.", "While one sign of carrier conducts, the coefficient depends on how the relaxation time changes with energy, and not on its length. The second set of values has scattering in proportion to the density of states, which in doped crystals missed measurements by more, nearly always falling short, and sometimes had the wrong sign.", "Doping only moves the Fermi level in the static crystal's bands, which is crude at 10²¹ per cm³. Phonon drag and polarons are left out, and whether the crystal can be so doped or so heated isn't calculated.", "The remaining notes are on the crystal's structure and ground state.", "The gap in r²SCAN is typically 20 to 30% too narrow, by our tests."], "caution": "Some of these results are doubtful; see the notes after them.", "values": {"net_doping_per_cm3": [1e+18, 1e+19, 1e+20, 1e+21], "seebeck_coefficient_microvolt_per_K": {"300 K": [608, 413, 242, 128], "600 K": [750, 552, 357, 174], "900 K": [794, 595, 398, 203]}, "seebeck_coefficient_with_scattering_by_density_of_states_microvolt_per_K": {"300 K": [489, 292, 110, 42], "600 K": [631, 434, 242, 100], "900 K": [710, 512, 317, 144]}, "seebeck_coefficient_by_axis_microvolt_per_K": {"best conducting": {"300 K": [569, 373, 231, 148], "600 K": [774, 576, 378, 180], "900 K": [798, 599, 401, 199]}, "second": {"300 K": [670, 474, 267, 97], "600 K": [720, 522, 329, 166], "900 K": [786, 588, 391, 205]}, "third": {"300 K": [586, 390, 216, 108], "600 K": [734, 536, 342, 170], "900 K": [794, 596, 398, 210]}}, "conductivity_over_relaxation_time_1e18_per_ohm_m_s": {"300 K": [0.015, 0.15, 1.4, 10], "600 K": [0.01, 0.1, 1.0, 9.0], "900 K": [0.0083, 0.083, 0.82, 7.6]}, "conductivity_over_relaxation_time_by_axis_1e18_per_ohm_m_s": {"best conducting": {"300 K": [0.02, 0.2, 1.7, 18], "600 K": [0.016, 0.16, 1.6, 16], "900 K": [0.014, 0.14, 1.4, 13]}, "second": {"300 K": [0.016, 0.16, 1.6, 8.0], "600 K": [0.0097, 0.096, 0.92, 7.1], "900 K": [0.0071, 0.071, 0.7, 6.2]}, "third": {"300 K": [0.0093, 0.092, 0.8, 4.9], "600 K": [0.0052, 0.052, 0.51, 4.2], "900 K": [0.0041, 0.041, 0.4, 3.6]}}, "fermi_level_below_the_valence_band_top_eV": {"300 K": [-0.11, -0.05, 0.02, 0.11], "600 K": [-0.31, -0.19, -0.07, 0.07], "900 K": [-0.53, -0.35, -0.17, 0.03]}, "conductivity_mass_in_electron_masses": {"300 K": [1.9, 1.9, 2.1, 2.7], "600 K": [2.7, 2.7, 2.8, 3.1], "900 K": [3.4, 3.4, 3.4, 3.7]}, "seebeck_mass_in_electron_masses": {"300 K": [2.4, 2.5, 3.0, 4.9], "600 K": [3.7, 3.7, 3.7, 3.8], "900 K": [3.4, 3.4, 3.4, 3.3]}, "highest_power_factor_over_relaxation_time_1e10_W_per_m_K2_s": {"300 K": 17, "600 K": 27, "900 K": 31}, "doping_at_that_power_factor_per_cm3": {"300 K": 1e+21, "600 K": 1e+21, "900 K": 1e+21}, "seebeck_coefficient_at_that_power_factor_microvolt_per_K": {"300 K": 128, "600 K": 174, "900 K": 203}, "gap_of_these_bands_eV": 3.96}, "structure": {"cell": {"a": 7.851, "b": 10.39, "c": 7.82, "beta": 111.1}, "sites": [["La", "8f", 0.2264, 0.042, 0.4787], ["P", "4e", 0, 0.7436, 0.25], ["P", "8f", 0.1145, 0.273, 0.1338], ["N", "4e", 0, 0.3445, 0.25], ["N", "8f", 0.0293, 0.3472, 0.9303], ["N", "8f", 0.107, 0.1212, 0.1336], ["N", "8f", 0.177, 0.163, 0.7713]], "relaxed_in": "r²SCAN", "starting_structure": "a guess, made by putting other elements into another crystal's structure, and relaxing or resizing it with learned potentials"}, "ground_state": {"method": "r²SCAN", "program": "dft", "energy_above_hull_meV_per_atom": 0, "magnetic_order": "none"}, "notes_on_the_results": {"notes": ["The bands are r²SCAN's, corrected by a fit to HSE06's own levels at 50 k-points. Near the edges the fit misses a point that is left out of it by about 11 meV, on average.", "The bands have a gap of 3.96 eV, against a gap of 3.16 eV in r²SCAN with spin–orbit coupling. HSE06 places f bands only roughly, so these results would be unreliable if the narrow f bands of La lay near a band edge, which this calculation doesn't tell.", "Within 0.3 eV of their top, the valence bands have maxima at the zone-boundary point k = (0, 1, 0) (one valley) and at a point near k = (0, 0.67, 0) (2 valleys, 0.12 eV lower). Here k is in the reciprocal axes of the conventional cell. Near the conduction band's bottom the fit misses one of HSE06's own levels by 40 meV. Valleys with a barrier of under 15 meV between them count as one.", "The highest power factor is sought among the dopings of 10¹⁷ to 10²¹ per cm³ that give the coefficient the carriers' own sign, and leave the Fermi level within 0.5 eV of the gap. At 300, 600 and 900 K it is still rising at one of those limits."]}, "run_times": {"this_property": ["r²SCAN+SOC single point with band energies, 9 runs (24 atoms, 36 k-points): from 18 s (bands at 12 k-points) to 52 s (bands at 66 k-points) on 16 vCPUs, summing to 5.3 min.", "Gaussian-process model of a hybrid's correction to the bands, 4 runs: 2 to 4 s each on 4 vCPUs, summing to 12 s.", "HSE06+SOC single point with band energies, 4 runs (24 atoms, 18 k-points, light settings): from 80 s (bands at 9 k-points) to 95 s (bands at 12 k-points) on 32 vCPUs (AMD EPYC), summing to 5.9 min.", "BoltzTraP2, band interpolation and Boltzmann transport (24 atoms, 14 bands, 314 irreducible k-points): 5 s on 4 vCPUs (Intel Xeon).", "BoltzTraP2, band interpolation and search for valleys (24 atoms, 14 bands, 314 irreducible k-points): 3 s on 4 vCPUs (Intel Xeon).", "Together these used 4.6 vCPU-hours."]}}